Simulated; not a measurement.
{"film": "amorphous Ga–Zn oxide (Ga:Zn = 1:5)", "defect": "one N in place of an O", "method": "Plane-wave PAW DFT in our DFT code, at the one k-point (¼, ¼, ¼) and at the film's own fixed lattice. r²SCAN found the structures, with the middle of a smooth cutoff at 330 eV in the searches and then at 540 eV. HSE06, DD-PBE0 and HISS are single points at those structures, at 510 eV. DD-PBE0 has 1/ε∞ = 0.288 of exact exchange, by the film's calculated ε∞, and HISS is a double range-separated hybrid. An even number of electrons was relaxed without spin, and then tested for a lower magnetic state in r²SCAN, but not in the hybrids. \"HSE06, relaxed\" is no single point, but has each structure converged again in HSE06. At each charge DFT relaxed starting structures about the site. Where a first round of those gave a form of the wanted sort, with an even number of electrons, a learned potential proposed more. The lowest form of that sort was taken, which needn't be the lowest in the cell. Where hops were searched, it then settled, step by step, into any lower minimum that it reaches with its charge kept, either over less than 0.2 eV or, if that minimum is no hop away, by a way no higher than its lowest hop. The film wasn't annealed about it. At −1 it's the ion N³⁻ at the chosen O's site, or within 2.5 Å of it. At 0 that N has one hole, and at +1 it's bonded to a neighbouring O, wherever the two then lie. A lone N with two holes, or one that is bonded to several O, wasn't searched. A single hole counts as trapped if two atoms have at least 0.45 of its spin in r²SCAN, by Hirshfeld's moments. r²SCAN tends to spread a hole, and to distort the film too little about it. It may find none where a hybrid would, and the hybrids' single points may bind one too weakly. That, or a missed form, would make the correlation energy U too low. A formation energy has the Fermi level at the same method's conduction edge, counts N from ½N₂ and O from ½O₂ at rest, and has Kumagai and Oba's correction for a charge's images. A level (q/q′) is the Fermi level at which those charges' lowest forms tie. Unless they say otherwise, levels are counted from the same method's conduction edge in the perfect cell, with its atoms at rest, so a positive one is in the band. The valence edge is that cell's highest filled level, and a level under it means that the holes would rather be in the band. Two charges' forms may lie at different places, and what is calculated from both then includes the energy of that move. A site that has no such form, as one that traps nothing, has no value. Two sites that lead to one form count once. Each quantity is over the sites that have it in all the methods shown, if there are at least four, and a method that lacks over a fifth of its sites isn't shown. Any groups are by the metals about the defect's anion, or for a level or a filling about the O that was taken out.", "film's_making": "The film is modelled by 7 cubic, periodic and stoichiometric cells of 150 atoms, with no surface and no hydrogen of their own. A learned potential cooled each from a melt, at 30 K/ps from 1,900 to 700 K, at no pressure. Most compositions were cooled more slowly, but those like this one then tend to crystallise. 1 more of this film's cells was dropped for beginning to crystallise. r²SCAN relaxed the cells to zero pressure, though a cube keeps a shear stress of about 1 GPa, and aged them: it put a vacancy (neutral, and +2) or a proton at each O, or a hydride beside each metal atom, relaxed, undid that and relaxed again, and kept any form that was over 0.04 eV lower with no O–O or metal–metal bond. A wider search can still find lower ones. A sputtered or ALD film isn't made so, and its structure may differ.", "known_errors": {"levels": "At 30 sites of ten such defects in three compositions, r²SCAN's search was repeated with up to twice the starts and other random shakes. Of their 55 forms, 51 kept their energy within 0.05 eV. The other four differed by 0.3 to 0.5 eV (20 to 35% of r²SCAN's mean gap), two each way, so a search can miss a lower form. In cells four times as large, relaxed again in r²SCAN at the lower cutoff and with no new search, 55 formation energies moved by 0.13 eV, and 39 levels by 0.12 (root mean squares; both about 9% of that gap). Those of charged added O, of two holes and of two trapped electrons moved by up to 0.5. At the same structures, 16 r²SCAN levels differed in VASP by 0.04 eV, and 47 formation energies by 0.08 (root mean squares; 3 and 6% of that gap). From each method's conduction edge, 27 two-electron levels of added O, and of N, F or Cl in an O's place, lay on average 0.60 eV higher in r²SCAN than in the RPA with G₀W₀'s edge, and 0.42 higher in HSE06 (20 and 14% of G₀W₀'s gap). DD-PBE0's and HISS's differed from the RPA's by 2 and 4% of it (root mean squares)."}, "lab_check": {"levels": "No energy or level of this defect in an amorphous film was compared with a measurement, so those and their trends with composition are unchecked. In crystals, the enthalpies of making Zn₃N₂, GaN and InN from their metals' oxides and N₂, with O₂ given off, were compared with measured ones, at 298 K and with r²SCAN's harmonic modes. HSE06's were 8% too low (0.39 eV for each N; a root mean square), which misses our bar of 0.2 eV, DD-PBE0's 8%, r²SCAN's 6% and HISS's 3%. HSE06's changes between metals were off by 22% of the measured changes, within our bar of 50%. In crystalline ZnO, the (0/−1) level's depth under the conduction edge was compared with a measured optical threshold. HSE06's was 45% too shallow (0.95 eV), which misses our bar of 0.3 eV, r²SCAN's 72%, DD-PBE0's 30% and HISS's 27%, though a threshold can overstate a level's depth. There HSE06 puts most of the neutral form's hole on N, as is observed. The level's change between oxides is unchecked. HSE06's gap of amorphous InGaZnO₄ is 21% under measured ones, and DD-PBE0's and HISS's are 8 to 9% over."}, "density_g/cm³": 5.27, "sites": "14 in 7 cells, each an O that was chosen at random, apart from its cell's others", "of_which_are_in_a_lower_form_of_their_cell,_to_which_the_defect_led,_and_needn't_be_typical": 1, "mean_gap_eV": {"r²SCAN": 1.33, "HSE06": 2.53, "DD-PBE0": 3.6, "HISS": 3.42, "HSE06, relaxed": 2.55}, "sites_with_a_form_from_r²SCAN's_search,_by_charge": {"+1": 14, "0": 14, "−1": 14}, "sites_with_both_even_charges,_by_the_stablest_at_the_conduction_edge": {"r²SCAN": {"−1": 13, "0": 1}, "HSE06": {"−1": 14}, "DD-PBE0": {"−1": 14}, "HISS": {"−1": 14}, "HSE06, relaxed": {"−1": 14}}, "the level (+1/−1) from the conduction edge, in eV": {"sites": 14, "mean": {"r²SCAN": -0.84, "HSE06": -1.09, "DD-PBE0": -1.55, "HISS": -1.48, "HSE06, relaxed": -1.1}, "standard_deviation": {"r²SCAN": 0.33, "HSE06": 0.35, "DD-PBE0": 0.36, "HISS": 0.39, "HSE06, relaxed": 0.35}, "least": {"r²SCAN": -1.51, "HSE06": -1.81, "DD-PBE0": -2.28, "HISS": -2.26, "HSE06, relaxed": -1.81}, "most": {"r²SCAN": -0.25, "HSE06": -0.5, "DD-PBE0": -0.95, "HISS": -0.87, "HSE06, relaxed": -0.53}, "HSE06's_mean_by_the_metals": {"GaZn2": "-0.65 at 3 sites", "GaZn3": "-1.19 at 4 sites", "Zn4": "-1.11 at 5 sites"}}, "the level (+1/0) from the conduction edge, in eV": {"sites": 14, "mean": {"r²SCAN": -1.13, "HSE06": -1.23, "DD-PBE0": -1.72, "HISS": -1.78, "HSE06, relaxed": -1.23}, "standard_deviation": {"r²SCAN": 0.52, "HSE06": 0.54, "DD-PBE0": 0.56, "HISS": 0.6, "HSE06, relaxed": 0.53}, "least": {"r²SCAN": -2.17, "HSE06": -2.36, "DD-PBE0": -2.88, "HISS": -3.02, "HSE06, relaxed": -2.35}, "most": {"r²SCAN": -0.26, "HSE06": -0.41, "DD-PBE0": -0.93, "HISS": -0.91, "HSE06, relaxed": -0.43}, "HSE06's_mean_by_the_metals": {"GaZn2": "-0.78 at 3 sites", "GaZn3": "-1.19 at 4 sites", "Zn4": "-1.22 at 5 sites"}}, "the level (0/−1) from the conduction edge, in eV": {"sites": 14, "mean": {"r²SCAN": -0.55, "HSE06": -0.95, "DD-PBE0": -1.37, "HISS": -1.18, "HSE06, relaxed": -0.96}, "standard_deviation": {"r²SCAN": 0.28, "HSE06": 0.31, "DD-PBE0": 0.33, "HISS": 0.39, "HSE06, relaxed": 0.31}, "least": {"r²SCAN": -1.08, "HSE06": -1.46, "DD-PBE0": -1.89, "HISS": -1.73, "HSE06, relaxed": -1.5}, "most": {"r²SCAN": 0.07, "HSE06": -0.23, "DD-PBE0": -0.61, "HISS": -0.28, "HSE06, relaxed": -0.25}, "HSE06's_mean_by_the_metals": {"GaZn2": "-0.52 at 3 sites", "GaZn3": "-1.18 at 4 sites", "Zn4": "-1.00 at 5 sites"}}, "the level (+1/−1) over the valence edge, in eV": {"sites": 14, "mean": {"r²SCAN": 0.49, "HSE06": 1.44, "DD-PBE0": 2.05, "HISS": 1.94, "HSE06, relaxed": 1.46}, "standard_deviation": {"r²SCAN": 0.35, "HSE06": 0.37, "DD-PBE0": 0.38, "HISS": 0.41, "HSE06, relaxed": 0.36}, "least": {"r²SCAN": -0.19, "HSE06": 0.7, "DD-PBE0": 1.3, "HISS": 1.13, "HSE06, relaxed": 0.72}, "most": {"r²SCAN": 1.08, "HSE06": 2.04, "DD-PBE0": 2.65, "HISS": 2.57, "HSE06, relaxed": 2.04}, "HSE06's_mean_by_the_metals": {"GaZn2": "1.89 at 3 sites", "GaZn3": "1.34 at 4 sites", "Zn4": "1.41 at 5 sites"}}, "the level (+1/0) over the valence edge, in eV": {"sites": 14, "mean": {"r²SCAN": 0.2, "HSE06": 1.3, "DD-PBE0": 1.88, "HISS": 1.64, "HSE06, relaxed": 1.32}, "standard_deviation": {"r²SCAN": 0.53, "HSE06": 0.56, "DD-PBE0": 0.57, "HISS": 0.62, "HSE06, relaxed": 0.55}, "least": {"r²SCAN": -0.84, "HSE06": 0.15, "DD-PBE0": 0.71, "HISS": 0.36, "HSE06, relaxed": 0.18}, "most": {"r²SCAN": 1.06, "HSE06": 2.13, "DD-PBE0": 2.7, "HISS": 2.55, "HSE06, relaxed": 2.13}, "HSE06's_mean_by_the_metals": {"GaZn2": "1.76 at 3 sites", "GaZn3": "1.33 at 4 sites", "Zn4": "1.31 at 5 sites"}}, "the level (0/−1) over the valence edge, in eV": {"sites": 14, "mean": {"r²SCAN": 0.78, "HSE06": 1.58, "DD-PBE0": 2.23, "HISS": 2.24, "HSE06, relaxed": 1.6}, "standard_deviation": {"r²SCAN": 0.29, "HSE06": 0.32, "DD-PBE0": 0.34, "HISS": 0.4, "HSE06, relaxed": 0.31}, "least": {"r²SCAN": 0.25, "HSE06": 1.07, "DD-PBE0": 1.71, "HISS": 1.68, "HSE06, relaxed": 1.07}, "most": {"r²SCAN": 1.39, "HSE06": 2.28, "DD-PBE0": 2.97, "HISS": 3.1, "HSE06, relaxed": 2.28}, "HSE06's_mean_by_the_metals": {"GaZn2": "2.01 at 3 sites", "GaZn3": "1.34 at 4 sites", "Zn4": "1.52 at 5 sites"}}, "the correlation energy U, which is the second electron's level less the first's, in eV": {"sites": 14, "mean": {"r²SCAN": 0.58, "HSE06": 0.28, "DD-PBE0": 0.35, "HISS": 0.6, "HSE06, relaxed": 0.28}, "standard_deviation": {"r²SCAN": 0.49, "HSE06": 0.53, "DD-PBE0": 0.56, "HISS": 0.64, "HSE06, relaxed": 0.53}, "least": {"r²SCAN": -0.02, "HSE06": -0.47, "DD-PBE0": -0.47, "HISS": -0.42, "HSE06, relaxed": -0.44}, "most": {"r²SCAN": 1.38, "HSE06": 1.23, "DD-PBE0": 1.36, "HISS": 1.75, "HSE06, relaxed": 1.22}, "HSE06's_mean_by_the_metals": {"GaZn2": "0.26 at 3 sites", "GaZn3": "0.01 at 4 sites", "Zn4": "0.21 at 5 sites"}}, "the formation energy at charge +1, in eV": {"sites": 14, "mean": {"r²SCAN": 5.54, "HSE06": 5.81, "DD-PBE0": 6.33, "HISS": 6.46, "HSE06, relaxed": 5.81}, "standard_deviation": {"r²SCAN": 0.6, "HSE06": 0.61, "DD-PBE0": 0.63, "HISS": 0.67, "HSE06, relaxed": 0.6}, "least": {"r²SCAN": 4.62, "HSE06": 4.86, "DD-PBE0": 5.33, "HISS": 5.32, "HSE06, relaxed": 4.87}, "most": {"r²SCAN": 6.79, "HSE06": 7.09, "DD-PBE0": 7.62, "HISS": 7.83, "HSE06, relaxed": 7.08}}, "the formation energy at charge 0, in eV": {"sites": 14, "mean": {"r²SCAN": 4.42, "HSE06": 4.58, "DD-PBE0": 4.6, "HISS": 4.68, "HSE06, relaxed": 4.57}, "standard_deviation": {"r²SCAN": 0.16, "HSE06": 0.18, "DD-PBE0": 0.18, "HISS": 0.2, "HSE06, relaxed": 0.17}, "least": {"HISS": 4.26}, "most": {"r²SCAN": 4.62, "HSE06": 4.82, "DD-PBE0": 4.87, "HISS": 5.02, "HSE06, relaxed": 4.8}, "HSE06's_mean_by_the_metals": {"GaZn2": "4.54 at 4 sites", "Zn4": "4.56 at 4 sites"}}, "the formation energy at charge −1, in eV": {"sites": 14, "mean": {"r²SCAN": 3.87, "HSE06": 3.64, "DD-PBE0": 3.23, "HISS": 3.49, "HSE06, relaxed": 3.62}, "standard_deviation": {"r²SCAN": 0.27, "HSE06": 0.29, "DD-PBE0": 0.29, "HISS": 0.33, "HSE06, relaxed": 0.28}, "least": {"r²SCAN": 3.45, "HSE06": 3.25, "DD-PBE0": 2.83, "HISS": 3.08, "HSE06, relaxed": 3.23}, "most": {"r²SCAN": 4.44, "HSE06": 4.25, "DD-PBE0": 3.88, "HISS": 4.26, "HSE06, relaxed": 4.23}, "HSE06's_mean_by_the_metals": {"GaZn3": "3.76 at 5 sites", "Zn4": "3.55 at 6 sites"}}, "the energy of filling the same site's vacancy from ½N₂, from charge 0 to −1, with electrons at the conduction edge, in eV": {"sites": 13, "mean": {"r²SCAN": 0.34, "HSE06": 0.24, "DD-PBE0": -0.25, "HISS": -0.34, "HSE06, relaxed": 0.23}, "standard_deviation": {"r²SCAN": 0.45, "HSE06": 0.47, "DD-PBE0": 0.49, "HISS": 0.53, "HSE06, relaxed": 0.47}, "least": {"r²SCAN": -0.28, "HSE06": -0.41, "DD-PBE0": -0.92, "HISS": -1.05, "HSE06, relaxed": -0.42}, "most": {"r²SCAN": 1.23, "HSE06": 1.19, "DD-PBE0": 0.71, "HISS": 0.71, "HSE06, relaxed": 1.17}, "HSE06's_mean_by_the_metals": {"GaZn2": "0.82 at 3 sites", "GaZn3": "-0.01 at 4 sites", "Zn4": "0.18 at 4 sites"}}, "the energy of filling the same site's vacancy from ½N₂, from charge +2 to −1, with electrons at the conduction edge, in eV": {"sites": 13, "mean": {"r²SCAN": 0.0, "HSE06": -0.65, "DD-PBE0": -2.02, "HISS": -1.84, "HSE06, relaxed": -0.69}, "standard_deviation": {"r²SCAN": 0.77, "HSE06": 0.81, "DD-PBE0": 0.83, "HISS": 0.93, "HSE06, relaxed": 0.81}, "least": {"r²SCAN": -1.27, "HSE06": -1.96, "DD-PBE0": -3.36, "HISS": -3.31, "HSE06, relaxed": -2.06}, "most": {"r²SCAN": 1.09, "HSE06": 0.53, "DD-PBE0": -0.82, "HISS": -0.55, "HSE06, relaxed": 0.44}, "HSE06's_mean_by_the_metals": {"GaZn2": "0.25 at 3 sites", "GaZn3": "-1.05 at 4 sites", "Zn4": "-0.76 at 4 sites"}}}